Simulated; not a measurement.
{"formula": "RhSF", "space_group": "P3m1", "property": "point defect", "of": {"defect": "S on F's site"}, "method": {"name": "r²SCAN+rVV10 supercell at one k-point, searched from several starting structures in PBEsol, relaxed in VASP, given its energies by single points in our DFT code, corrected for its size, and set against HSE06's band edges", "program": "VASP 6.6.1 for the supercells' structures, with our DFT code for their energies, our DFT code for the band edges and the permittivity, and pydefect 0.10.1 for the correction", "known_error": "This sort of defect wasn't checked systematically, but donors' levels deeper than 0.1 eV were 0.4 eV from measured ones on average, and anion vacancies' 0.6 eV; formation energies were 0.5 eV off for Schottky and Frenkel pairs, nearly all in halides, and a like calculation of neutral oxygen vacancies was 0.8 eV off. All those tests but the oxygen vacancies' had VASP's energies for the supercells, and not our DFT code's. The cells weren't relaxed again in our DFT code, which would usually change the energies only slightly."}, "notes": ["Charges from +1 to −1 were calculated, in a supercell of 54 atoms whose images lie 9.8 Å apart. There, at one mean-value k-point, away from Γ, VASP relaxed eight defect structures with PBEsol, and then, with r²SCAN+rVV10, the best at each charge that the defect held. A relaxation stops, often at its first step in the second functional, once it is predicted to gain under 4 meV more in the first or 8 meV in the second, and that gain is counted. One that runs out of steps may have up to 50 meV left. The size correction (after Kumagai and Oba) uses a static permittivity of 5.0 to 17.5 by axis.", "Only the nearest neighbours are listed, so longer bonds may be left out.", "The remaining notes are on the crystal's structure and ground state.", "In our tests on compounds of Rh, Ir, Pd, Pt or Au with oxygen or a halogen, the gap in r²SCAN+rVV10 was typically 30 to 50% narrower than HSE06's, which may itself be too wide."], "caution": "Some of these results are doubtful; see the notes after them.", "structure": {"cell": {"a": 3.276, "c": 4.817}, "sites": [["Rh", "1a", 0, 0, 0], ["S", "1b", "1/3", "2/3", 0.2467], ["F", "1c", "2/3", "1/3", 0.7524]], "relaxed_in": "r²SCAN+rVV10", "starting_structure": "a guess, made by putting other elements into another crystal's structure, and relaxing or resizing it with learned potentials"}, "values": {"host_band_gap_eV": 2.05, "stable_charges": [0, -1], "further_charges_may_be_stable": true, "transition_levels": [{"charges": "0/-1", "above_valence_band_eV": null, "below_conduction_band_eV": null}], "formation_energy_with_fermi_level_at_valence_band_top_eV": {"0": null, "-1": 2.04}, "formation_energy_with_fermi_level_in_mid_gap_eV": 1.02, "growth_for_these_energies": {"favours_the_defect": "most", "chemical_potentials_from_elements_at_0_K_eV": {"S": -0.37, "F": -2.23}, "in_equilibrium_with": ["solid Rh₂S₃ from the Materials Project", "solid SF₆ from the Materials Project"]}, "opposite_growth": {"chemical_potentials_from_elements_at_0_K_eV": {"S": -1.21, "F": -2.44}, "in_equilibrium_with": ["elemental Rh", "solid RhF₃ from the Materials Project"], "adds_to_formation_energy_eV": 0.62}}, "ground_state": {"method": "r²SCAN+rVV10", "program": "our DFT code", "energy_above_hull_meV_per_atom": 0, "magnetic_order": "none"}, "notes_on_the_results": {"notes": ["Aligned by the mean electrostatic potential, HSE06's valence-band top lies 0.64 eV below r²SCAN+rVV10's, and its conduction-band bottom 0.24 eV above r²SCAN+rVV10's, whose gap is 1.17 eV with the supercell's settings. Unless it is said below, a deep level stays put while those edges move, so its depth changes by that edge's shift.", "The formation energies and levels are from single points in our DFT code with r²SCAN+rVV10, at the same k-point, on the structures that VASP relaxed: the perfect cell's and the defect's at charges of +1 and −1. The elements' energies are our DFT code's too, as the chemical potentials are. The structures, the spins, the orbitals that decide which states count, the trapped hole's binding and the band masses are VASP's. So are r²SCAN's own gap and band edges above.", "The level (0/−1) isn't settled: at a charge of 0, the search for a trapped hole found only one that has at most a quarter of its orbital on any one atom, and whose depth this method can't give. Such a carrier can still be a small polaron that one atom shares with its neighbours. By r²SCAN or r²SCAN+rVV10, with the self-interaction taken out, most that we examined had over two thirds of their orbital on seven atoms. It isn't known whether the defect can turn positive.", "At a charge of −1, it has 3 Rh at 2.36 to 2.39 Å, where F had 3 Rh at 2.24 Å.", "These further numbers aren't settled. A state at a charge of +1 isn't counted, since a carrier is too loosely held for this method to be trusted on its energy. If it is counted, then by r²SCAN+rVV10's own states, at +1 and −1, (+1/−1) lies 0.07 eV above the valence-band top. A carrier in a wide orbital is counted from its band edge there, and moves with it from r²SCAN to HSE06. The energy of a hole in a wide orbital depends on the cell. At its one k-point, the perfect crystal's highest filled level lies 0.27 eV below the valence-band top. At a charge of 0 the search for a trapped hole found one that is bound by 0.46 eV, but only 19% of it lies on its leading atom. The distortion that traps the hole costs 0.43 eV, so that its light would peak at 1.16 eV.", "These numbers aren't settled, and are only for information. With the Fermi level at the valence-band top, the formation energy came out at 1.92 eV or less at a charge of 0. A bound isn't a run's energy, but that of the next charge with a weakly bound carrier added.", "F₂ is taken as no richer than at 1000 K and 1 bar, and all else is at 0 K. With the Fermi level less than 0.01 eV below the conduction-band bottom its energy is below zero, so it would form until it had pushed the Fermi level back."]}, "run_times": {"this_property": ["Our DFT code, r²SCAN single point, 2 runs (3 atoms): 3 s (972 k-points) and 4 s (240 k-points) on 4 vCPUs.", "Our DFT code, r²SCAN single point with band energies, 3 runs (3 atoms, 240 k-points): from 3 s (bands at 17 k-points) to 6 s (bands at 193 k-points) on 4 vCPUs (AMD EPYC), summing to 13 s.", "Our DFT code, HSE06 single point with band energies (3 atoms, 384 k-points, bands at 3 k-points): 14 s on 16 vCPUs (Intel Xeon).", "Our DFT code, r²SCAN single point with band energies (3 atoms, 450 k-points, bands at 4 k-points): 7 s on 4 vCPUs (Intel Xeon).", "Our DFT code, r²SCAN DFPT Γ-point phonons, permittivity and Born charges with their ground state (3 atoms, 384 k-points, further k-points of its own for the field's response): 19 s on 4 vCPUs (Intel Xeon).", "pydefect, finite-size charge corrections, 13 runs: 2 to 3 s each on 4 vCPUs, summing to 28 s.", "Our DFT code, r²SCAN+rVV10 single point, 3 runs (54 atoms, 1 k-point): from 16 s to 18 s (charged cell) on 4 vCPUs (Intel Xeon), summing to 51 s.", "Our DFT code, r²SCAN+rVV10 single point with band energies (3 atoms, 450 k-points, bands at 4 k-points): 6 s on 4 vCPUs (Intel Xeon).", "Its runs, timed or not, include those on the perfect crystal, and any on an element, but not those behind its hull of competing phases."]}}